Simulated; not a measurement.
{"formula": "LiPuSn2Se4", "space_group": "P2/m", "property": "refractive index and optical absorption", "method": {"name": "r²SCAN+rVV10 by independent particles, moved to HSE06's gap, without excitons, local fields, phonons or spin–orbit coupling", "program": "dft", "known_error": "We have no test on magnets, and in our tests on 54 other crystals with direct gaps over 1.2 eV, it missed the refractive index measured below the gap by 3% on average."}, "notes": ["Spin–orbit coupling, which is left out, splits a partly filled f shell, and may change the gap and this spectrum markedly.", "The onsets share the error of HSE06's gap. We have no test on such magnets, and in our tests on four magnetic dioxides of actinides HSE06 missed the measured gap by 0.3 eV on average.", "The remaining notes are on the crystal's structure and ground state.", "A partly filled 5f shell has several states in r²SCAN, and a calculation can end in one that is up to 0.1 eV per atom above the lowest, with another gap and another ranking of the magnetic orders.", "r²SCAN puts the filled 5f levels of plutonium too high and the empty ones too low, so the real gap may be much wider than r²SCAN's.", "r²SCAN+rVV10 can choose the wrong magnetic order, or give one to a crystal that really has none."], "caution": "Some of these results are doubtful; see the notes after them.", "values": {"refractive_index_at_long_wavelengths": 3.23, "electronic_permittivity": 10.4, "refractive_index_at_589_nm": 3.5, "refractive_index_at_589_nm_by_polarisation": {"at 39° from a": 3.36, "along b": 3.49, "at 21° from c": 3.65}, "birefringence_at_long_wavelengths": 0.168, "birefringence_at_589_nm": 0.292, "abbe_number": null, "onset_of_direct_absorption_at_1_per_μm_eV": 1.32, "onset_above_band_gap_eV": 0.16, "onset_of_direct_absorption_at_10_per_μm_eV": 1.8, "direct_absorption_at_589_nm_per_μm": 4.0, "efficiency_of_an_ideal_solar_cell_0.5_μm_thick_by_direct_absorption_percent": 28.1}, "structure": {"cell": {"a": 7.105, "b": 4.18, "c": 7.352, "beta": 108.87}, "sites": [["Li", "1a", 0, 0, 0], ["Pu", "1e", 0.5, 0.5, 0], ["Sn", "1f", 0, 0.5, 0.5], ["Sn", "1g", 0.5, 0, 0.5], ["Se", "2m", 0.2499, 0, 0.7634], ["Se", "2n", 0.2448, 0.5, 0.2362]], "relaxed_in": "r²SCAN+rVV10", "starting_structure": "a calculated one from the Alexandria database"}, "ground_state": {"method": "r²SCAN+rVV10", "program": "dft", "energy_above_hull_meV_per_atom": 81, "magnetic_order": "antiferromagnetic"}, "notes_on_the_results": {"notes": ["Every transition is moved up by 0.63 eV, which makes the least direct gap 1.16 eV, as in HSE06. That is also its band gap.", "The transition across r²SCAN+rVV10's least direct gap is forbidden or nearly so: its Kane energy 2|p|²/m is under 0.01 eV. The first transition at that point whose mean Kane energy is 1 eV or more lies 1.46 eV higher.", "The polarisations' onsets lie close together: their spread, from where one reaches 1 per μm to where all do, is 0.05 eV.", "Up to 8 eV, the mean ε₂, smoothed by 0.1 eV, has peaks of 3.4 at 1.8 eV and 18 at 4.8 eV.", "Light of 589 nm lies above the direct gap, so the index there is the real part of a complex one, which we haven't tested and which can change fast with the wavelength. The mean index rises by 0.4828 from 656 to 486 nm, for an Abbe number of 5.2, which doesn't count, since the crystal absorbs at or near those wavelengths.", "Sunlight (AM1.5G) offers 41.9 mA/cm² above the band gap of 1.16 eV, of which a film 500 nm thick on a mirror, with no reflection at its front, absorbs 35.4. With only the radiative loss of a perfect absorber with that gap, a film's efficiency would be 28.1%. That is as uncertain as the absorption near the edge.", "The shift exceeds the gap that it corrects, so the strength of the absorption near the edge is uncertain. Where that absorption is strong, the index is uncertain too, even at long wavelengths. In a magnet one shift for all transitions is crude, and those within an ion's own shell, which colour many such crystals, are missing. With Pu, spin–orbit coupling could lower the edge by anything from almost nothing to about 1.2 eV, and no value from this spectrum is corrected for that. If p, d or f levels of Pu form a band edge, spin–orbit coupling mixes them, which can brighten a weak or forbidden transition, though not one that parity forbids. r²SCAN+rVV10 misplaces the f levels of Pu, so the transitions from or to them are unreliable.", "The remaining notes are on the crystal's structure and ground state.", "The ground state's moments on plutonium are the spins alone, without the orbital moments that spin–orbit coupling brings. The real moments on plutonium, and their order, may be quite different, or they may vanish."]}, "run_times": {"this_property": ["HSE06 single point with band energies, 2 runs (16 atoms, 20 k-points, bands at 10 k-points, spin-polarised): 33 to 76 min each on 16 vCPUs (Intel Xeon).", "PBEsol+U single point, 2 runs (16 atoms, 6 k-points, spin-polarised): 20 to 39 s each on 4 vCPUs (Intel Xeon).", "PBEsol+U search for the lowest filling of the orbitals (16 atoms, 6 k-points, spin-polarised, light settings): 2.9 min on 4 vCPUs (Intel Xeon).", "r²SCAN+rVV10 single point with independent-particle optics, 2 runs (16 atoms, 100 k-points, spin-polarised): 2.9 min (1 k-point for the optics, 49 empty bands) and 43 min (99 empty bands, k·p interpolation between the k-points) on 16 vCPUs.", "Together these used 42 vCPU-hours."]}}